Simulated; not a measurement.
{"formula": "MnGa2S4", "space_group": "I-4", "property": "surface energy and band edges", "of": {"face": "(1 2 1)", "terminations": ["half a plane of S, with Mn at 0.21 Å beneath it as cut", "half a plane of S, with Ga at 0.38 Å and S at 0.72 Å beneath it as cut"]}, "method": {"name": "r²SCAN on a slab", "program": "dft"}, "notes": ["The cut leaves half of one plane on each side, and a face that ends in a whole plane can have very different values.", "The cut breaks 4.7 Ga–S (2.28 to 2.29 Å) and 3.9 Mn–S (2.42 Å) bonds per nm², for the two new faces together.", "The slab's two sides differ, so its energy and stress are their means, and any pair of numbers is in the order of the terminations.", "The slab is bare and stoichiometric. A learned potential (PET-OMat) chose its cut.", "The remaining notes are on the crystal's structure and ground state.", "r²SCAN can choose the wrong magnetic order, or give one to a crystal that really has none."], "caution": "Some of these results are doubtful; see the notes after them.", "values": {"mean_surface_energy_J_per_m2": null, "ionisation_energy_eV": null, "electron_affinity_eV": null}, "structure": {"cell": {"a": 5.457, "c": 10.281}, "sites": [["Mn", "2a", 0, 0, 0], ["Ga", "2b", 0, 0, 0.5], ["Ga", "2c", 0, 0.5, 0.25], ["S", "8g", 0.2394, 0.24, 0.369]], "relaxed_in": "r²SCAN", "starting_structure": "a calculated one from the Materials Project", "slab": {"atoms": 140, "thickness_A": 23.7, "surface_cell": {"a": 10.04, "b": 12.86, "gamma": 93.0}}}, "ground_state": {"method": "r²SCAN", "program": "dft", "energy_above_hull_meV_per_atom": 0, "magnetic_order": "antiferromagnetic"}, "notes_on_the_results": {"notes": ["As cut, the slab has an electric field inside, from a polar cut or from charge that passes between its sides, and it wasn't relaxed. Another termination of this face needn't have one. Such a field tilts a slab's levels, and makes its energy depend on its thickness. So its figures are unreliable, and none is given as a value.", "The remaining notes are on the crystal's structure and ground state.", "Without a U, the gap in r²SCAN of a compound with moments on an open d shell can be several times too narrow."], "on_the_method": {"known_error": "None applies, since it gives no value."}}, "run_times": {"this_property": ["The learned potential PET-OMat, first guess at the structure, which DFT may not use (14 atoms): 12 s on 4 vCPUs (AMD EPYC).", "The learned potential PET-OMat, screening and relaxations of candidate slabs, 6 runs (at most 96 atoms): from 47 s (1 face) to 3.4 min (13 faces) on 16 vCPUs, summing to 10 min.", "r²SCAN single point, 26 runs (spin-polarised): from 9 s (14 atoms, 48 k-points) to 5.4 min (140 atoms, 4 k-points, cell with vacuum) on 16 vCPUs (AMD EPYC), summing to 42 min.", "r²SCAN single point, 4 runs (spin-polarised, cell with vacuum): from 3.5 min (70 atoms, 45 k-points) to 20 min (140 atoms, 30 k-points) on 32 vCPUs, summing to 34 min.", "r²SCAN single point (14 atoms, 36 k-points, spin-polarised): 20 s on 4 vCPUs (AMD EPYC 9R45).", "r²SCAN relaxation in a fixed cell, 4 runs (4 k-points, spin-polarised, cell with vacuum): from 84 s (56 atoms, 5 steps) to 5.1 min (126 atoms, 5 steps) on 16 vCPUs (AMD EPYC), summing to 11 min.", "r²SCAN single point with band energies, 2 runs (4 k-points, bands at 14 k-points, spin-polarised, cell with vacuum): 5.1 min (84 atoms) and 10 min (126 atoms) on 16 vCPUs (AMD EPYC).", "r²SCAN single point with band energies (14 atoms, 24 k-points, bands at 1 k-point, spin-polarised): 16 s on 4 vCPUs (AMD EPYC).", "HSE06 single point with band energies (14 atoms, 24 k-points, bands at 3 k-points, spin-polarised): 67 s on 16 vCPUs (AMD EPYC).", "HSE06 single point, 2 runs (spin-polarised, cell with vacuum): 48 min (84 atoms, 2 k-points) and 70 min (56 atoms, 4 k-points) on 32 vCPUs.", "Together these used 102 vCPU-hours.", "These runs were for 8 cuts of its faces together."]}}